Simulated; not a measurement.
{"formula": "PtAsS", "space_group": "P2_13", "property": "electric field gradients and quadrupole couplings", "method": {"name": "r²SCAN", "program": "dft", "known_error": "In our tests on 74 crystals, 83 quadrupole couplings of various elements lay typically 10% from the measured ones, and within 25% four times in five, though small ones can be far off."}, "notes": ["The gradients are for atoms at rest. Vzz is the tensor's principal value of largest size. A coupling is the size of eQVzz/h, for the isotope's tabulated quadrupole moment Q (Stone, IAEA, INDC(NDS)-0833, 2021).", "Spin–orbit coupling is left out, which can move the gradients at and beside Pt. In our tests it moved some heavy elements' by next to nothing, and Bi's in Bi₂Se₃ by over half."], "caution": "Some of these results are doubtful; see the notes after them.", "values": {"sites": {"Pt": {"Vzz_1e21_V_per_m2": null}, "As": {"Vzz_1e21_V_per_m2": 18.0, "asymmetry": 0.0, "Vzz_axis": "along ⟨111⟩ (towards a neighbouring S)", "isotope": "75As", "quadrupole_coupling_size_MHz": 135, "highest_NQR_line_MHz": 67.6}, "S": {"Vzz_1e21_V_per_m2": 4.65, "asymmetry": 0.0, "isotope": "33S", "quadrupole_coupling_size_MHz": 7.8, "highest_NQR_line_MHz": 3.9}}}, "structure": {"cell": {"a": 5.987}, "sites": [["Pt", "4a", 0.0018, 0.0018, 0.0018], ["As", "4a", 0.6145, 0.6145, 0.6145], ["S", "4a", 0.3919, 0.3919, 0.3919]], "relaxed_in": "r²SCAN", "starting_structure": "a calculated one from the Materials Project"}, "ground_state": {"method": "r²SCAN", "program": "dft", "energy_above_hull_meV_per_atom": 72, "magnetic_order": "none"}, "notes_on_the_results": {"notes": ["In 10²¹ V/m², Vzz comes out as −2.23 (asymmetry 0.00) at Pt. That isn't given as a value, since it's what is left of large parts that cancel, on which our codes have disagreed.", "Among the atoms of As, Vzz lies along 4 different directions.", "By Löwdin's projections, As's p orbital along the axis of Vzz holds 0.85 electrons, and the two across it 1.17 each on average. These counts move charge from anions to cations, so they compare only between sites with like neighbours, and to about 0.03 electron. In our tests such counts followed large changes of a gradient, but not always those of about 10%.", "At S, a coarser mesh of k-points may change the gradient by up to a quarter, or by 0.04 × 10²¹ V/m² where it is small."]}, "run_times": {"this_property": ["r²SCAN single point with electric field gradients, 2 runs (12 atoms): 13 s (432 k-points) and 28 s (864 k-points) on 4 vCPUs (AMD EPYC).", "r²SCAN single point (12 atoms, 432 k-points): 49 s on 4 vCPUs (Intel Xeon).", "Together these used 6.0 vCPU-minutes."]}}